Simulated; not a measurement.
{"formula": "Sr3BiMn2Ti2O12", "space_group": "C2/m", "property": "effective masses", "method": {"name": "r²SCAN+U without spin–orbit coupling or phonons, as the bare bands' conductivity masses, averaged over each edge's carriers at 300 K", "program": "The DFT code and BoltzTraP2 26.3.1", "known_error": "We have no test on magnets, whose masses depend strongly on the functional and the U."}, "notes": ["A carrier's mass is the harmonic mean over directions.", "The distance to the next band is the least at one k-point, among the states within 0.1 eV of the edge.", "Spin–orbit coupling on its heavy atoms can change the masses markedly.", "The moments are held in their order, which a real crystal may have lost at 300 K. Another order, even of nearly the same energy, can halve or double a heavy mass.", "These masses can depend strongly on the U, and with the same U two codes differed by a quarter in one of our tests. Real carriers in such a crystal may hop as small polarons, which are left out.", "The remaining notes are on the crystal's structure and ground state.", "In our tests on oxides, the gap in r²SCAN with a U missed measured ones by 0.5 eV on average, and was about as often too wide as too narrow.", "r²SCAN+U can choose the wrong magnetic order, or give one to a crystal that really has none."], "caution": "The crystal's structure or ground state is in some doubt; see the notes after the results.", "structure": {"cell": {"a": 9.609, "b": 5.442, "c": 9.563, "beta": 110.92}, "sites": [["Sr", "2a", 0, 0, 0], ["Sr", "4i", 0.2463, 0, 0.7445], ["Bi", "2d", 0, 0.5, 0.5], ["Mn", "4i", 0.1277, 0, 0.3764], ["Ti", "4i", 0.378, 0, 0.1262], ["O", "2b", 0, 0.5, 0], ["O", "2c", 0, 0, 0.5], ["O", "4e", 0.25, 0.25, 0], ["O", "4f", 0.25, 0.25, 0.5], ["O", "4i", 0.2699, 0, 0.2605], ["O", "8j", 0.0087, 0.2468, 0.2524]], "relaxed_in": "r²SCAN+U (U = 1.7 eV on Mn and 1.4 eV on Ti)", "starting_structure": "a calculated one from the Materials Project"}, "values": {"electron_mass_mₑ": 2.7, "electron_masses_by_direction_mₑ": {"at 3° from [10−1]": 1.3, "along b": 4.7, "at 3° from [101]": 7.5}, "electron_density_of_states_mass_mₑ": 5.0, "effective_density_of_conduction_states_at_300_K_per_cm3": 2.8e+20, "distance_to_the_next_conduction_band_of_its_spin_eV": 0.01, "hole_mass_mₑ": 1.2, "hole_masses_by_direction_mₑ": {"along [10−1]": 0.44, "along b": 12, "along [101]": 18}, "hole_density_of_states_mass_mₑ": 3.7, "effective_density_of_valence_states_at_300_K_per_cm3": 1.8e+20, "distance_to_the_next_valence_band_of_its_spin_eV": 0.92}, "ground_state": {"method": "r²SCAN+U", "program": "dft", "energy_above_hull_meV_per_atom": 45, "magnetic_order": "antiferromagnetic"}, "notes_on_the_results": {"notes": ["The magnetic cell is twice as large as the crystal's primitive cell. That folds the bands, so the next band can be the same one, brought from another wavevector.", "The remaining notes are on the crystal's structure and ground state.", "The crystal's relaxation began in space group R-3m with 20 atoms in the primitive cell, and didn't keep that symmetry.", "Against the structure on which the magnetic orders were first compared, the lowest one's relaxation strains the crystal by up to 1.8% and shifts atoms by up to 0.15 Å."]}, "run_times": {"this_property": ["r²SCAN+U single point with band energies, 7 runs (40 atoms, 96 k-points, spin-polarised): from 26 s (bands at 1 k-point) to 4.4 min (bands at 320 k-points) on 16 vCPUs, summing to 17 min.", "BoltzTraP2, band interpolation and Boltzmann transport (40 atoms, 8 bands, 693 irreducible k-points): 16 s on 4 vCPUs (AMD EPYC).", "Together these used 4.4 vCPU-hours."]}}